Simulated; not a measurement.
{"formula": "Al2O3", "space_group": "R-3c", "property": "relaxed structure and ground state", "method": {"name": "rVV10", "program": "VASP 6.6.1", "in_general": "The crystal is relaxed with density functional theory in VASP, a plane-wave PAW code, using rVV10, a nonlocal van der Waals functional, with spin. DFT starts from a learned potential's guess (PET-MAD or PET-OMat) where that lies near the starting structure, and from the starting structure too where the guess goes far. A few collinear magnetic orders are tried wherever a moment survives, and the relaxation keeps the starting symmetry unless such an order lowers it. All this is at 0 K, for perfectly ordered crystals, without zero-point energy, spin–orbit coupling or a Hubbard U. VASP gives the energies, forces and stresses, and our own optimiser moves the atoms and the cell, with the stress corrected for the finite cutoff."}, "structure": {"cell": {"a": 4.825, "c": 13.147}, "sites": [["Al", "12c", 0, 0, 0.1472], ["O", "18e", 0.3063, 0, 0.25]], "relaxed_in": "rVV10", "starting_structure": "a measured one from the Crystallography Open Database", "before_relaxation": {"space_group": "R-3c", "cell": {"a": 4.758, "c": 12.99}, "sites": [["Al", "12c", 0, 0, 0.1477], ["O", "18e", 0.3062, 0, 0.25]]}}, "values": {"volume_Å3_per_atom": 8.84, "density_g_per_cm3": 3.83, "formation_energy_eV_per_atom": -3.2, "band_gap_eV": 5.69, "least_direct_gap_eV": 5.69, "magnetic_order": "none"}, "measured": ["Measured at 298 K: a = 4.758 Å and c = 12.990 Å (Schreyer et al., Journal of Applied Crystallography, 2014; COD 2300448). The relaxed volume is 4.1% larger. In the measured cell, the relaxed fractional coordinates put every atom within 0.01 Å of its measured place."], "notes_on_the_results": {"notes": ["Relaxed Al₂O₃: space group R-3c, 10 atoms in the primitive cell, 8.84 Å³ per atom, 3.83 g/cm³", "Neighbours: Al has 6 O (3 at 1.88 and 3 at 2.00 Å) [AlO₆ octahedron, angles 79 to 101°]. O has 4 Al (2 at 1.88 and 2 at 2.00 Å). The shortest Al–Al distance is 2.70 Å.", "Formation energy: −3.200 eV per atom, from fcc Al (space group Fm-3m) and O₂ molecules.", "Magnetism: no moments survive from a start with parallel spins.", "Band gap (rVV10): 5.69 eV, direct, at Γ."]}, "run_times": {"this_calculation": ["VASP, rVV10 single point, 2 runs (10 atoms): 26 s (4×4×4 k-mesh, spin-polarised, light settings) and 26 s (6×6×6 k-mesh) on 16 vCPUs (AMD EPYC).", "The learned potential PET-OMat, finite-difference Hessian to precondition DFT's relaxation (10 atoms): 10 s on 4 vCPUs (AMD EPYC).", "VASP, rVV10 relaxation (10 atoms, 4×4×4 k-mesh, 3 steps): 30 s on 16 vCPUs (AMD EPYC).", "VASP, rVV10 single point with band energies (10 atoms, 100 k-points, bands at 104 k-points): 41 s on 16 vCPUs (AMD EPYC).", "Together these used 33 vCPU-minutes."]}}